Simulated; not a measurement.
{"reaction": "AlCp3 → AlCp2 + Cp", "what": "Loss of Cp from tris(cyclopentadienyl)aluminium as a radical, in the gas", "ligands": {"Cp": "cyclopentadienyl"}, "about": "Each species is calculated as one uncharged molecule in vacuum, in its lowest form found, whatever its form in a real solid, liquid or vapour. Molecules are chosen to fill series, and some have never been made.", "series": ["Loss of Cp from MCp3 as a radical, in the gas", "Loss of X from AlX3 as a radical, in the gas", "Loss of Cp from AlCpZ2 as a radical, in the gas"], "method": {"program": "The DFT code, in Gaussian basis sets, with all electrons and scalar relativity (X2C).", "structures": "Shapes, conformers and spins were searched with the learned potential OrbMol-v2. The lowest few of each spin were then relaxed in PBE0-D3(BJ), which also gave the harmonic vibrations. That used x2c-TZVPPall on C and H, and the energies' basis on other atoms.", "energies": "Single points on those structures, each with a search for lower electronic states, in x2c-TZVPPall (quadruple zeta from K on) with added diffuse functions, and with no counterpoise correction. Open shells are unrestricted, and so is a singlet where that lowers it. Each species has the spin that is lowest in ωB97M-V, which is the main method. ωB97M(2) is a double hybrid.", "CCSD(T)": "On restricted Hartree–Fock orbitals, in x2c-TZVPPall, plus MP2's change on going to x2c-QZVPPall with added diffuse functions. Hf to Hg instead have cc-pwCVTZ-PP and cc-pwCVQZ-PP, with core potentials. The valence is correlated, with any shells just under it, and the rest is frozen. It isn't extrapolated to a complete basis.", "thermal_terms": "An ideal gas at 1 bar, of rigid rotors with PBE0-D3(BJ)'s unscaled harmonic vibrations. The entropy of modes under about 100 cm⁻¹ is damped by Grimme's formula. Only one conformer counts, so entropies and free energies of floppy molecules are rough. All the methods share these terms, and the spin–orbit shift.", "charges_and_bond_orders": "Intrinsic charges and spin populations come from the DFT code's own form of intrinsic atomic orbitals, and bond orders are Wiberg–Mayer indices in similar orbitals.", "spin_orbit_coupling": "Only degenerate radicals' first-order lowering is counted, from their PBE0 orbitals, or for a free atom from the DFT code's built-in PBE atom."}, "check_against_measurements": "This reaction counts as unchecked, as the check had too few cases like it. On 36 measured main-group bond enthalpies (nearly all to H, halogens or alkyls, and none of them to Ga or In), ωB97M-V is off by a mean of 10 kJ/mol (3.1%), and passes the marks that were set beforehand.", "check_of_the_search": "Of 139 random reactions that were searched again, with 2.5 times the effort and other random starts, 0 of 263 species and 2 of 32 saddles came out over 4 kJ/mol lower. The largest fall in a barrier was 41 kJ/mol (13%). The reaction enthalpies moved by a mean of 0.1 kJ/mol (0.04%). That leaves out 1 whose repeat hadn't ended.", "products_less_reactants": {"enthalpy_at_298_K_kJ_per_mol": {"ωB97M-V": 272.4, "PBE0-D3(BJ)": 261.5, "r²SCAN-D4": 253.0, "ωB97M(2)": 273.4, "CCSD(T)": 269.5}, "agreement": "The 5 values agree on its sign. They span 20 kJ/mol, or 7% of ωB97M-V's.", "its_parts_kJ_per_mol": {"ωB97M-V electronic energy": 284.6, "spin–orbit shift": 0.0, "PBE0-D3(BJ) zero-point energy": -15.8, "heating to 298 K": 3.6}, "PBE0-D3(BJ)_entropy_at_298_K_J_per_mol_K": 208, "ωB97M-V_Gibbs_energy_at_1_bar_kJ_per_mol": {"298 K": 210, "500 K": 168, "700 K": 126}, "D3(BJ)_dispersion's_part_of_PBE0's_value_kJ_per_mol": 30.9}, "the_broken_bond_in_PBE0-D3(BJ)": {"ligand": "Cp", "binds": "by 1 of its 5 possible donor atoms", "distances_Å": {"Al–C": [2.033, 2.543, 2.744, 3.264, 3.364]}, "sum_of_those_bonds'_orders": 0.85, "relaxed_force_constant_N_per_m": 133, "ligand's_intrinsic_charge_e": -0.4, "ligand's_Bader_charge_e": -0.75, "electronic_energy_to_part_the_unrelaxed_fragments_kJ_per_mol": 336, "their_relaxation_afterwards_kJ_per_mol": {"the rest": -36, "the ligand": -27}}, "ceilings_on_the_rate": {"method": "A rough ceiling, as no path was searched: the equilibrium constant, times the rate at which the two products would rejoin if every collision of hard spheres 5 Å across did so, and at most kT/h. A barrier to rejoining, a change of spin or the need to line up makes the real rate lower, perhaps by powers of ten. It's the forward rate alone, in the high-pressure limit, so a small molecule at a reactor's pressure can be far slower, and a surface far faster. The rates aren't checked against measurements, and an error of 10 kJ/mol changes one 8-fold at 300 °C. The methods share their entropies, whose error can be tenfold too, and isn't in the spread.", "200 °C": {"log10_of_the_rate_per_s": {"PBE0-D3(BJ)": -8.2, "r²SCAN-D4": -7.3, "ωB97M(2)": -9.5, "CCSD(T)": -9.1}, "spread_across_methods_in_powers_of_ten": 2.3, "in_ωB97M-V": {"set_by": "the products' parting", "ΔH_kJ_per_mol": 272, "log10_of_the_prefactor_of_exp(−ΔH/RT)_per_s": 20.6}}, "300 °C": {"log10_of_the_rate_per_s": {"PBE0-D3(BJ)": -3.2, "r²SCAN-D4": -2.4, "ωB97M(2)": -4.3, "CCSD(T)": -3.9}, "spread_across_methods_in_powers_of_ten": 1.9, "in_ωB97M-V": {"set_by": "the products' parting", "ΔH_kJ_per_mol": 271, "log10_of_the_prefactor_of_exp(−ΔH/RT)_per_s": 20.5}}, "400 °C": {"log10_of_the_rate_per_s": {"PBE0-D3(BJ)": 0.3, "r²SCAN-D4": 1.0, "ωB97M(2)": -0.6, "CCSD(T)": -0.3}, "spread_across_methods_in_powers_of_ten": 1.6, "in_ωB97M-V": {"set_by": "the products' parting", "ΔH_kJ_per_mol": 270, "log10_of_the_prefactor_of_exp(−ΔH/RT)_per_s": 20.4}}}, "species": [{"species": "AlCp3", "name": "tris(cyclopentadienyl)aluminium", "formula": "C15H15Al", "spin": "singlet", "starts_relaxed": {"by the learned potential": 32, "by DFT, until clearly higher": 4}, "in_PBE0-D3(BJ)": {"bonds_to_the_centre": [{"ligand": "Cp", "count": 1, "binds": "by 1 of its 5 possible donor atoms", "distances_Å": {"Al–C": [2.033, 2.543, 2.744, 3.264, 3.364]}, "sum_of_those_bonds'_orders": 0.85, "relaxed_force_constant_N_per_m": 133, "ligand's_intrinsic_charge_e": -0.4}, {"ligand": "Cp", "count": 1, "binds": "by 2 of its 5 possible donor atoms", "distances_Å": {"Al–C": [2.114, 2.177, 2.738, 2.815, 3.1]}, "sum_of_those_bonds'_orders": 0.91, "ligand's_intrinsic_charge_e": -0.38}, {"ligand": "Cp", "count": 1, "binds": "by 2 of its 5 possible donor atoms", "distances_Å": {"Al–C": [2.086, 2.23, 2.706, 2.859, 3.103]}, "sum_of_those_bonds'_orders": 0.93, "ligand's_intrinsic_charge_e": -0.38}], "angles_degrees": {"Cp–Al–Cp": [117, 119, 123]}, "centre's_charge_e": {"intrinsic": 1.16, "Bader": 2.28}, "dipole_moment_D": 0.67, "highest_filled_level_eV": -6.25, "orbital_gap_eV": 5.48, "zero_point_energy_kJ_per_mol": 658.1, "entropy_at_298_K_J_per_mol_K": 510, "strongest_harmonic_infrared_bands_[cm⁻¹,km/mol]": [[479, 88], [776, 138], [787, 205], [823, 444], [1010, 117]], "atoms_Å": "Al 0.000 0.000 0.000; C 1.988 -0.421 -0.042; C 2.157 0.254 -1.323; C 2.690 1.499 -1.083; C 2.921 1.638 0.315; C 2.529 0.484 0.948; H 2.042 -1.499 0.054; H 1.920 -0.179 -2.283; H 2.884 2.256 -1.829; H 3.320 2.519 0.798; H 2.593 0.276 2.007; C -0.435 2.060 0.188; C -1.690 2.104 -0.458; C -2.651 1.557 0.394; C -2.024 1.155 1.578; C -0.652 1.450 1.486; H 0.470 2.568 -0.113; H -1.859 2.476 -1.459; H -3.696 1.415 0.158; H -2.501 0.665 2.415; H 0.074 1.425 2.286; C -0.485 -1.886 -1.879; C 0.137 -2.884 -1.138; C -0.341 -2.833 0.181; C -1.282 -1.803 0.281; C -1.379 -1.179 -1.029; H -0.313 -1.659 -2.921; H 0.905 -3.550 -1.503; H -0.013 -3.459 0.999; H -1.934 -1.597 1.114; H -2.185 -0.535 -1.344"}}, {"species": "AlCp2", "name": "bis(cyclopentadienyl)aluminium", "formula": "C10H10Al", "spin": "doublet", "⟨S²⟩_in_ωB97M-V": 0.751, "starts_relaxed": {"by the learned potential": 32, "by DFT, until clearly higher": 2}, "in_PBE0-D3(BJ)": {"bonds_to_the_centre": [{"ligand": "Cp", "count": 1, "binds": "by 5 of its 5 possible donor atoms", "distances_Å": {"Al–C": [2.221, 2.314, 2.332, 2.512, 2.524]}, "sum_of_those_bonds'_orders": 0.99, "ligand's_intrinsic_charge_e": -0.38}, {"ligand": "Cp", "count": 1, "binds": "by 4 of its 5 possible donor atoms", "distances_Å": {"Al–C": [2.234, 2.24, 2.454, 2.465, 2.6]}, "sum_of_those_bonds'_orders": 0.98, "ligand's_intrinsic_charge_e": -0.39}], "angles_degrees": {"Cp–Al–Cp": [150]}, "centre's_charge_e": {"intrinsic": 0.77, "Bader": 1.68}, "centre's_intrinsic_spin_population": 0.91, "dipole_moment_D": 0.42, "highest_filled_level_eV": -4.71, "orbital_gap_eV": 2.97, "zero_point_energy_kJ_per_mol": 437.0, "entropy_at_298_K_J_per_mol_K": 432, "strongest_harmonic_infrared_bands_[cm⁻¹,km/mol]": [[390, 241], [784, 42], [817, 492], [827, 53], [1037, 59]], "atoms_Å": "Al 0.000 0.000 0.000; C 0.321 2.153 -1.255; C -0.092 1.215 -2.211; C 0.810 0.129 -2.183; C 1.809 0.415 -1.219; C 1.485 1.660 -0.624; H -0.195 3.065 -0.997; H -0.983 1.276 -2.816; H 0.768 -0.752 -2.805; H 2.664 -0.201 -0.984; H 2.052 2.157 0.149; C -0.193 -0.561 2.381; C 0.972 -1.029 1.728; C 0.569 -2.018 0.788; C -0.838 -2.146 0.879; C -1.298 -1.261 1.867; H -0.222 0.212 3.133; H 1.986 -0.722 1.932; H 1.224 -2.594 0.152; H -1.448 -2.799 0.274; H -2.331 -1.086 2.126"}}, {"species": "Cp", "name": "cyclopentadienyl radical", "formula": "C5H5", "smiles": "[CH]1C=CC=C1", "spin": "doublet", "⟨S²⟩_in_ωB97M-V": 0.767}], "run_times": ["search over shapes, conformers and spins, with the learned potential OrbMol-v2, 3 runs (10 to 31 atoms): 20 to 381 s each on 4 vCPUs (AMD EPYC).", "PBE0-D3(BJ) relaxations and vibrations, in the DFT code (31 atoms): 589 s on 16 vCPUs (AMD EPYC).", "single points in four functionals, with PBE0's charges and bond orders, in the DFT code (31 atoms): 221 s on 16 vCPUs (AMD EPYC).", "PBE0-D3(BJ) relaxations and vibrations, in the DFT code (21 atoms): 505 s on 8 vCPUs (AMD EPYC).", "single points in four functionals, with PBE0's charges and bond orders, in the DFT code (21 atoms): 129 s on 8 vCPUs (AMD EPYC).", "PBE0-D3(BJ) relaxations and vibrations, in the DFT code (10 atoms): 28 s on 4 vCPUs (AMD EPYC).", "single points in four functionals, with PBE0's charges and bond orders, in the DFT code (10 atoms): 54 s on 4 vCPUs (AMD EPYC).", "CCSD(T) in a triple-zeta basis, and MP2 in a quadruple-zeta one, in the DFT code, 2 runs (21 to 31 atoms): 57 to 80 s each on one H200.", "CCSD(T) in a triple-zeta basis, and MP2 in a quadruple-zeta one, in the DFT code (10 atoms): 66 s on 8 vCPUs (AMD EPYC).", "PBE0-D3(BJ) single points of the two unrelaxed fragments, in the DFT code (21 atoms): 12 s on 8 vCPUs (AMD EPYC)."]}